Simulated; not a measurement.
{"formula": "LaYb4O(BO3)3", "space_group": "Cm", "property": "a calculation that gave no result", "of": {"calculation": "an absorption spectrum with spin–orbit coupling", "settings": {"gap": "HSE06", "wavelength": 589, "thickness": 500}}, "method": {"name": "an absorption spectrum with spin–orbit coupling, for the crystal as relaxed in r²SCAN", "program": "dft"}, "notes": ["The remaining notes are on the crystal's structure and ground state.", "r²SCAN binds trivalent Yb too weakly, by about 0.6 eV for each Yb atom beyond its usual error, and divalent YbCl₂ by 0.4, in our tests against measurement. It also puts Yb's filled 4f levels too high, which narrows the gap of a compound of divalent Yb or closes it.", "The ground state's two gaps alone don't show whether spin–orbit coupling has inverted the bands."], "caution": "The crystal's structure or ground state is in some doubt; see the notes after the results.", "structure": {"cell": {"a": 8.161, "b": 16.042, "c": 3.66, "beta": 101.53}, "sites": [["La", "2a", -0.0027, 0, -0.0072], ["Yb", "4b", 0.1447, 0.3864, 0.3251], ["Yb", "4b", 0.2689, 0.1802, 0.6593], ["B", "2a", 0.3859, 0, 0.7005], ["B", "4b", 0.4531, 0.3035, 0.085], ["O", "2a", 0.2134, 0, 0.6065], ["O", "2a", 0.8141, 0, 0.4085], ["O", "4b", 0.0956, 0.1494, 0.0831], ["O", "4b", 0.2996, 0.3293, 0.8832], ["O", "4b", 0.4634, 0.2295, 0.2786], ["O", "4b", 0.471, 0.075, 0.7488]], "relaxed_in": "r²SCAN", "starting_structure": "a guess, made by putting other elements into another crystal's structure, and relaxing or resizing it with learned potentials"}, "ground_state": {"method": "r²SCAN", "program": "dft", "energy_above_hull_meV_per_atom": 54, "magnetic_order": "none"}, "notes_on_the_results": {"notes": ["It stopped with an error.", "The remaining notes are on the crystal's structure and ground state.", "In r²SCAN, a gap as narrow as this crystal's is often half the real one, or less."]}, "run_times": {"this_calculation": ["r²SCAN single point (18 atoms, 48 k-points): 19 s on 4 vCPUs (Intel Xeon).", "r²SCAN+SOC single point with band energies (18 atoms, 108 k-points, with a search for the band edges over many further k-points): 50 s on 16 vCPUs (AMD EPYC).", "r²SCAN+SOC ground state and band symmetries (18 atoms, 128 k-points): 3.7 min on 16 vCPUs (AMD EPYC).", "r²SCAN+SOC single point with independent-particle optics, stopped by an error, 3 runs (18 atoms, 160 k-points, 1,280-point k-mesh for the optics, 168 empty bands): 30 to 46 min each on 32 vCPUs (Intel Xeon), summing to 1.8 h.", "r²SCAN single point with independent-particle optics (18 atoms, 160 k-points, 1,280-point k-mesh for the optics, 172 bands): 2.9 min on 16 vCPUs (Intel Xeon).", "Together these used 60 vCPU-hours."]}}